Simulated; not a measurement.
{"formula": "C12H8Br2O4S2", "space_group": "C2/c", "property": "orbital make-up of the electronic states", "method": {"name": "r²SCAN+rVV10, with Löwdin's projections of the states", "program": "our DFT code", "known_error": "In our tests on 61 crystals, our DFT code and VASP agreed within 0.05 eV on a centre and 1 point on a share nine times in ten, but another choice of orbitals often changes a share by 10 to 60% of itself, and typically moves a centre by 0.1 eV, or by 0.3 for an early metal's d and 0.7 for a metal's p."}, "notes": ["Our DFT code projects the states on free atoms' orbitals, made orthogonal by Löwdin's method, and our own script averages over energy, so counts and shares are approximate.", "A shell's centre is the mean energy of the middle 80% of its filled states, over all its element's atoms, and its marks are the means around their 10% and 90% points. Its count includes its share of the bonds, so a formally empty shell has one too.", "Energies are from the valence-band top, and states are counted down to −12 eV. A shell may have gaps between its marks, so its centre is a mean and needn't be a level. Weight in a distant band can pull a mark far out, and the centre too.", "The shares of the highest filled and the lowest empty state are means over any states that are degenerate with them. Those within 0.3 eV can differ, since a flatter band nearby can outweigh that state.", "The rest of the states lies in shells that aren't named, such as most elements' outer s, or in no orbital, as between the atoms.", "These states are calculated without spin–orbit coupling, which would split Br 4p.", "The remaining notes are on the crystal's structure and ground state.", "In a crystal of molecules, the gap in r²SCAN+rVV10 was typically 35 to 45% narrower than by G₀W₀ in our tests."], "caution": "Some of these results are doubtful; see the notes after them.", "structure": {"cell": {"a": 19.172, "b": 5.086, "c": 15.722, "beta": 120.4}, "sites": [["C", "8f", 0.0305, 0.0958, 0.0109], ["C", "8f", 0.0713, 0.1437, 0.9611], ["C", "8f", 0.1236, 0.0366, 0.8616], ["C", "8f", 0.1304, 0.3454, 0.0033], ["C", "8f", 0.135, 0.4467, 0.0866], ["C", "8f", 0.1484, 0.3204, 0.8685], ["H", "8f", 0.0976, 0.4401, 0.8146], ["H", "8f", 0.1023, 0.038, 0.2876], ["H", "8f", 0.1738, 0.0827, 0.4161], ["H", "8f", 0.199, 0.3388, 0.8557], ["O", "8f", 0.0564, 0.0118, 0.8785], ["O", "8f", 0.1763, 0.4255, 0.9656], ["S", "8f", 0.066, 0.3056, 0.1119], ["Br", "8f", 0.2024, 0.2816, 0.6646]], "relaxed_in": "r²SCAN+rVV10", "starting_structure": "a measured one from the Crystallography Open Database"}, "values": {"filled_shells": {"C 2p": {"electrons_per_atom": 2.5, "centre_eV": -6.5, "lower_mark_eV": -10.1, "upper_mark_eV": -2.0}, "H 1s": {"electrons_per_atom": 0.6, "centre_eV": -6.57, "lower_mark_eV": -9.7, "upper_mark_eV": -3.9}, "O 2p": {"electrons_per_atom": 4.1, "centre_eV": -5.93, "lower_mark_eV": -9.7, "upper_mark_eV": -2.3}, "S 3p": {"electrons_per_atom": 3.7, "centre_eV": -4.58, "lower_mark_eV": -8.1, "upper_mark_eV": -1.3}, "Br 4p": {"electrons_per_atom": 4.9, "centre_eV": -4.17, "lower_mark_eV": -7.3, "upper_mark_eV": -2.6}}, "shares_within_0.3_eV_of_the_valence_band_top_percent": {"C 2p": 71, "Br 4p": 13, "O 2p": 12, "H 1s": 1, "S 3p": 1, "the rest": 2}, "shares_within_0.3_eV_of_the_conduction_band_bottom_percent": {"C 2p": 69, "S 3p": 16, "O 2p": 5, "Br 4p": 3, "H 1s": 1, "the rest": 6}, "shares_of_the_highest_filled_state_percent": {"C 2p": 69, "Br 4p": 15, "O 2p": 13, "H 1s": 1, "the rest": 2}, "shares_of_the_lowest_empty_state_percent": {"C 2p": 69, "S 3p": 16, "O 2p": 5, "Br 4p": 3, "H 1s": 1, "the rest": 6}}, "ground_state": {"method": "r²SCAN+rVV10", "program": "our DFT code", "energy_above_hull_meV_per_atom": 347, "magnetic_order": "none"}, "notes_on_the_results": {"notes": ["What a shell has below the lowest energy that is counted, as in the 2s bands of N, O and F, is left out, so its count can be short. That limit may run through a band here, so the marks and centres of C 2p may depend on it."]}, "run_times": {"this_property": ["Our DFT code, r²SCAN+rVV10 single point with density of states (56 atoms, 5×5×5 k-mesh, 12×12×12 k-mesh for the density of states): 5.1 min on 16 vCPUs (AMD EPYC)."]}}